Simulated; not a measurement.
{"formula": "Ca2HfO4", "space_group": "Pbam", "property": "Seebeck coefficient against doping and temperature", "of": {"carriers": "holes"}, "method": {"name": "Boltzmann equation at a constant relaxation time, on r²SCAN's bands with spin–orbit coupling", "program": "The DFT code and BoltzTraP2 26.3.1", "known_error": "In our only tests with gaps over 1 eV in r²SCAN, on three oxides and TiCoSb, whose gaps reach 2.2 eV, it fell short of all 14 measured coefficients, typically by a third. Our checks add no k-points between the lines that a note describes, so a value can occasionally be off by several times what they show, above all where many bands cross near an edge, as in a supercell."}, "notes": ["Each mass is that of one parabolic band with as many holes and the same conductivity or Seebeck coefficient.", "The values without an axis are for grains of all orientations side by side.", "While one sign of carrier conducts, the coefficient depends on how the relaxation time changes with energy, and not on its length. The second set of values has scattering in proportion to the density of states, which in doped crystals missed measurements by more, nearly always falling short, and sometimes had the wrong sign.", "Doping only moves the Fermi level in the static crystal's bands, which is crude at 10²¹ per cm³. Phonon drag and polarons are left out, and whether the crystal can be so doped or so heated isn't calculated.", "The remaining notes are on the crystal's structure and ground state.", "The gap in r²SCAN is typically 20 to 30% too narrow, by our tests."], "caution": "Some of these results are doubtful; see the notes after them.", "values": {"net_doping_per_cm3": [1e+18, 1e+19, 1e+20, 1e+21], "seebeck_coefficient_microvolt_per_K": {"300 K": [671, 473, 282, 117], "600 K": [765, 566, 369, 180], "900 K": [813, 614, 417, 223]}, "seebeck_coefficient_with_scattering_by_density_of_states_microvolt_per_K": {"300 K": [580, 383, 198, 69], "600 K": [696, 498, 303, 125], "900 K": [755, 557, 359, 170]}, "seebeck_coefficient_by_axis_microvolt_per_K": {"a": {"300 K": [687, 489, 293, 109], "600 K": [769, 570, 373, 183], "900 K": [826, 628, 430, 238]}, "b": {"300 K": [666, 468, 279, 118], "600 K": [761, 563, 365, 175], "900 K": [803, 604, 406, 211]}, "c": {"300 K": [670, 472, 281, 119], "600 K": [768, 570, 372, 184], "900 K": [818, 620, 422, 229]}}, "conductivity_over_relaxation_time_1e18_per_ohm_m_s": {"300 K": [0.01, 0.1, 0.98, 8.5], "600 K": [0.0076, 0.076, 0.75, 6.8], "900 K": [0.0059, 0.059, 0.59, 5.5]}, "conductivity_over_relaxation_time_by_axis_1e18_per_ohm_m_s": {"a": {"300 K": [0.0052, 0.052, 0.52, 4.7], "600 K": [0.0041, 0.041, 0.41, 3.7], "900 K": [0.0033, 0.033, 0.33, 3.1]}, "b": {"300 K": [0.014, 0.14, 1.4, 12], "600 K": [0.01, 0.1, 1.0, 9.2], "900 K": [0.0079, 0.079, 0.78, 7.2]}, "c": {"300 K": [0.011, 0.11, 1.1, 9.1], "600 K": [0.0084, 0.083, 0.82, 7.5], "900 K": [0.0066, 0.066, 0.66, 6.2]}}, "fermi_level_below_the_valence_band_top_eV": {"300 K": [-0.13, -0.07, -0.01, 0.08], "600 K": [-0.33, -0.21, -0.09, 0.04], "900 K": [-0.56, -0.38, -0.2, -0.01]}, "conductivity_mass_in_electron_masses": {"300 K": [2.8, 2.8, 2.9, 3.3], "600 K": [3.7, 3.7, 3.7, 4.1], "900 K": [4.7, 4.7, 4.8, 5.2]}, "seebeck_mass_in_electron_masses": {"300 K": [4.0, 4.0, 4.1, 4.4], "600 K": [4.1, 4.1, 4.1, 4.0], "900 K": [4.0, 4.0, 3.9, 3.9]}, "highest_power_factor_over_relaxation_time_1e10_W_per_m_K2_s": {"300 K": 12, "600 K": 22, "900 K": 27}, "doping_at_that_power_factor_per_cm3": {"300 K": 6e+20, "600 K": 1e+21, "900 K": 1e+21}, "seebeck_coefficient_at_that_power_factor_microvolt_per_K": {"300 K": 147, "600 K": 180, "900 K": 223}, "gap_of_these_bands_eV": 4.36}, "structure": {"cell": {"a": 5.709, "b": 9.847, "c": 3.263}, "sites": [["Ca", "4g", 0.0668, 0.3195, 0], ["Hf", "2b", 0, 0, 0.5], ["O", "4g", 0.2278, 0.0444, 0], ["O", "4h", 0.1378, 0.8065, 0.5]], "relaxed_in": "r²SCAN", "starting_structure": "a calculated one from the Materials Project"}, "ground_state": {"method": "r²SCAN", "program": "dft", "energy_above_hull_meV_per_atom": 3, "magnetic_order": "none"}, "notes_on_the_results": {"notes": ["The bands have a gap of 4.36 eV, against a gap of 4.37 eV without spin–orbit coupling.", "Within 0.3 eV of their top, the valence bands have maxima at Γ (one valley), at the zone-boundary point k = (0, 0, 0.5) (one valley, 0.21 eV lower) and at Γ (one valley, 0.21 eV lower). Here k is in the reciprocal axes of the conventional cell. Valleys with a barrier of under 15 meV between them count as one. Where two bands cross, the interpolation can make the crossing look like a valley.", "The sums count the calculated bands' states within 1.2 eV of the band edges, with BoltzTraP2's limit on the Fermi function's argument (fd._FD_XMAX) set to 60. For the second set, our script finds the mean squared velocity at each energy in bins of 0.005 meV, on up to eight randomly shifted k-meshes.", "BoltzTraP2 interpolated the bands from 484 k-points that symmetry leaves distinct, and misses further points near the edges by about 1 meV. The crystal's lattice planes lie up to 9.8 Å apart, so each k-point near a band edge was put on a line of 12 across the zone, at right angles to those planes. As a check, the sums were repeated with lines of half as many, and with a Fourier series that is smoother from one line to the next, each time with other random shifts. That changes the given tables of Seebeck coefficients and conductivities by 4% or less, with a coefficient's size taken as at least 86 μV/K and at most 500.", "The highest power factor is sought among the dopings of 10¹⁷ to 10²¹ per cm³ that give the coefficient the carriers' own sign, and leave the Fermi level within 0.5 eV of the gap. At 600 and 900 K it is still rising at one of those limits.", "The remaining notes are on the crystal's structure and ground state.", "Learned potentials relaxed some other structures of this formula and put them higher, and DFT didn't calculate them, so one may still be lower."]}, "run_times": {"this_property": ["r²SCAN+SOC single point with band energies, 5 runs (14 atoms, 60 k-points): from 21 s (bands at 48 k-points) to 82 s (bands at 164 k-points) on 16 vCPUs, summing to 3.4 min.", "BoltzTraP2, band interpolation and Boltzmann transport, 3 runs (14 atoms, 13 bands): from 29 s (484 irreducible k-points) to 30 s (325 irreducible k-points) on 4 vCPUs (AMD EPYC), summing to 88 s.", "BoltzTraP2, band interpolation and search for valleys (14 atoms, 13 bands, 162 irreducible k-points): 2 s on 4 vCPUs (AMD EPYC).", "Together these used 60 vCPU-minutes."]}}